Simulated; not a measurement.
{"series": "Loss of an alkene from NEtMe in MMe3(NEtMe), in the gas", "what_changes": "the central atom, M", "about": "These values are gathered from the members' own records, and the series may have further members that aren't given here. A pair of members is compared in the methods that have both. The methods disagree on it if two put it in opposite orders, each by more than any stated margin, and it's otherwise too close to tell if one is within that margin. Signs are counted likewise. A percentage is null where the mean size is within the margin. Agreement between methods doesn't show that they're right.", "quantities": [{"quantity": "the reaction's enthalpy at 298 K, in kJ/mol", "methods_and_checks": ["Single points, in Gaussian bases, on PBE0-D3(BJ) structures, with shared vibrational and spin–orbit terms. CCSD(T) is in a triple-zeta basis, with MP2's correction to quadruple zeta. A member may never have been made. The check that follows covers only the members that are marked as within it. On 16 measured enthalpies of reductive elimination (of H2, CH4, SiH4 or a halogen, mostly from groups 13 and 14), ωB97M-V is off by a mean of 11 kJ/mol (3.7%), and passes the marks that were set beforehand."], "members": [{"member": "SiMe3(NEtMe)", "ωB97M-V": 75.9, "PBE0-D3(BJ)": 89.0, "r²SCAN-D4": 79.5, "ωB97M(2)": 77.6, "CCSD(T)": 72.5}, {"member": "GeMe3(NEtMe)", "ωB97M-V": 77.6, "PBE0-D3(BJ)": 90.3, "r²SCAN-D4": 81.2, "ωB97M(2)": 79.3, "CCSD(T)": 74.5}, {"member": "SnMe3(NEtMe)", "ωB97M-V": 79.8, "PBE0-D3(BJ)": 92.1, "r²SCAN-D4": 84.0, "ωB97M(2)": 81.6, "CCSD(T)": 76.7}], "agreement": {"margin": 4.0, "all methods": {"on_each_member's_sign": {"agree": 3, "disagree": 0}, "on_each_pair's_order": {"agree": 0, "disagree": 0, "too_close_to_tell": 3}}, "PBE0-D3(BJ) against ωB97M-V": {"on_each_member's_sign": {"agree": 3, "disagree": 0}, "on_each_pair's_order": {"agree": 0, "disagree": 0, "too_close_to_tell": 3}, "mean_difference": 12.7, "mean_absolute_difference_as_percent_of_the_mean_size": 16.3, "mean_absolute_difference_in_changes_between_members_as_percent_of_their_mean_size": null}, "r²SCAN-D4 against ωB97M-V": {"on_each_member's_sign": {"agree": 3, "disagree": 0}, "on_each_pair's_order": {"agree": 0, "disagree": 0, "too_close_to_tell": 3}, "mean_difference": 3.8, "mean_absolute_difference_as_percent_of_the_mean_size": 4.9, "mean_absolute_difference_in_changes_between_members_as_percent_of_their_mean_size": null}, "ωB97M(2) against ωB97M-V": {"on_each_member's_sign": {"agree": 3, "disagree": 0}, "on_each_pair's_order": {"agree": 0, "disagree": 0, "too_close_to_tell": 3}, "mean_difference": 1.73, "mean_absolute_difference_as_percent_of_the_mean_size": 2.2, "mean_absolute_difference_in_changes_between_members_as_percent_of_their_mean_size": null}, "CCSD(T) against ωB97M-V": {"on_each_member's_sign": {"agree": 3, "disagree": 0}, "on_each_pair's_order": {"agree": 0, "disagree": 0, "too_close_to_tell": 3}, "mean_difference": -3.2, "mean_absolute_difference_as_percent_of_the_mean_size": 4.1, "mean_absolute_difference_in_changes_between_members_as_percent_of_their_mean_size": null}}}, {"quantity": "the saddle point's enthalpy over the separate reactants at 298 K, in kJ/mol", "methods_and_checks": ["Single points, in Gaussian bases, on PBE0-D3(BJ) structures, with shared vibrational and spin–orbit terms. CCSD(T) is in a triple-zeta basis, with MP2's correction to quadruple zeta. A member may never have been made. The check that follows covers only the members that are marked as within it. A check on 9 measured activation energies (of β-hydride elimination from alkyls of B, Al and Ga, and of the decay of SiH4, Si2H6 and GeH4) missed its marks, as only 5 gave a saddle in PBE0. With ωB97M-V added for such saddles, 9 of the same cases give one, and ωB97M-V is off by a mean of 10 kJ/mol (6.3%), and most on Si2H6, whose saddle lies under its products. Its changes between like molecules are 83% off, and too few are clear for a verdict."], "members": [{"member": "SiMe3(NEtMe)", "ωB97M-V": 273.4, "PBE0-D3(BJ)": 269.0, "r²SCAN-D4": 263.9, "ωB97M(2)": 275.0, "CCSD(T)": 274.7}, {"member": "GeMe3(NEtMe)", "ωB97M-V": 257.0, "PBE0-D3(BJ)": 251.4, "r²SCAN-D4": 246.7, "ωB97M(2)": 258.6, "CCSD(T)": 257.5}, {"member": "SnMe3(NEtMe)", "ωB97M-V": 250.6, "PBE0-D3(BJ)": 242.2, "r²SCAN-D4": 238.2, "ωB97M(2)": 251.6, "CCSD(T)": 249.7}], "agreement": {"margin": 4.0, "all methods": {"on_each_member's_sign": {"agree": 3, "disagree": 0}, "on_each_pair's_order": {"agree": 3, "disagree": 0}}, "PBE0-D3(BJ) against ωB97M-V": {"on_each_member's_sign": {"agree": 3, "disagree": 0}, "on_each_pair's_order": {"agree": 3, "disagree": 0}, "mean_difference": -6.13, "mean_absolute_difference_as_percent_of_the_mean_size": 2.4, "mean_absolute_difference_in_changes_between_members_as_percent_of_their_mean_size": 17.5}, "r²SCAN-D4 against ωB97M-V": {"on_each_member's_sign": {"agree": 3, "disagree": 0}, "on_each_pair's_order": {"agree": 3, "disagree": 0}, "mean_difference": -10.7, "mean_absolute_difference_as_percent_of_the_mean_size": 4.1, "mean_absolute_difference_in_changes_between_members_as_percent_of_their_mean_size": 12.7}, "ωB97M(2) against ωB97M-V": {"on_each_member's_sign": {"agree": 3, "disagree": 0}, "on_each_pair's_order": {"agree": 3, "disagree": 0}, "mean_difference": 1.4, "mean_absolute_difference_as_percent_of_the_mean_size": 0.5, "mean_absolute_difference_in_changes_between_members_as_percent_of_their_mean_size": 2.6}, "CCSD(T) against ωB97M-V": {"on_each_member's_sign": {"agree": 3, "disagree": 0}, "on_each_pair's_order": {"agree": 3, "disagree": 0}, "mean_difference": 0.3, "mean_absolute_difference_as_percent_of_the_mean_size": 0.3, "mean_absolute_difference_in_changes_between_members_as_percent_of_their_mean_size": 9.6}}}]}